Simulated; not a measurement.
{"material": "amorphous SiO₂/largely crystalline HfO₂ with an oxide layer of 75% B and 25% Pm", "family": "dipole layers between amorphous silica and largely crystalline hafnia", "design": {"dopant": "B", "codopant": "Pm", "share": 25}, "added_cations_1e14_per_cm2": {"B": 5.44, "Pm": 1.81}, "method": "Learned potentials made this structure. NEP89 quenched the two films, and PET-MAD relaxed them, and then, with every mass set to 25 u, melted the middle of the stack at 5000 K, held it at 3200 K for 4.5 ps, cooled it to 1400 K in 9 ps and then to 100 K, and relaxed it. r²SCAN in our DFT code at 500 eV (PAW, Γ point, dipole correction) then relaxed it for up to 12 steps, towards 0.12 eV/Å. Atoms tagged 0 stayed where the potentials put them, and those tagged 2 moved as one body. The undoped stacks' and crystalline oxides' values were calculated beforehand in our DFT code, with the same PAW files. A threshold shift is the vacuum step of a blank, which is the same stack with a layer of HfO₂, less this stack's. The learned potential is poor for open 4f shells, so it melted La in place of Pm, and only the DFT relaxation tells the two apart. There Pm is trivalent, with its 4f electrons held in the core, so their levels are left out of the gap.", "check_against_measurements": "This method missed its check: for six elements, differences between mean shifts were 0.32 V off, where 0.25 was allowed and predicting no change gives 0.44. That supports a large change's direction, and not its size. The other quantities are unchecked. No measured shift was compared for B. No measured shift was compared for Pm.", "limits": "There is no silicon channel, gate metal or fixed charge, and the layer was put at the interface by hand. The potentials have no explicit long-range electrostatics. PET-MAD's energies favour large dipoles more than r²SCAN's do, so it probably exaggerates differences between layers. The slab's free faces can set its gap. The melt's height is fixed by an assumed volume for each oxide, which the added thickness mostly repeats.", "note": "This is one small glass. Its step scatters from glass to glass by 0.6 to 1.2 V, depending on the layer, so only the mean of many is a prediction. A state's shares are as our DFT code divides it among the atoms, and another division would give other shares.", "caution": "Some of these results are doubtful; see the notes after them.", "zero_of_the_shifts": "The blank only adds HfO₂ to HfO₂, which should shift nothing, yet its vacuum step lies 0.26 ± 0.05 V from that of the stack with no layer, for an unknown cause. So the zero of these shifts is unsure by about that much, and those from the blank were mostly more negative than the measured ones.", "threshold_shift_of_all_cells_V": {"mean": -0.311, "standard_error": 0.077, "cells": 128, "mean_from_the_stack_with_no_layer": -0.047}, "r2SCAN": {"vacuum_step_hafnia_less_silica_eV": -0.916, "slab_gap_eV": 3.947, "highest_filled_state_shares": {"O": 0.94, "Si": 0.0, "Hf": 0.06, "B": 0.0, "Pm": 0.0}, "lowest_empty_state_shares": {"O": 0.42, "Si": 0.0, "Hf": 0.56, "B": 0.01, "Pm": 0.01}, "threshold_shift_V": 0.168, "largest_force_left_eV_per_angstrom": 0.604, "dopants": {"B": {"effective_coordination_number": 2.96, "oxygen_bond_angstrom": 1.37, "share_of_its_oxygens_on_Si": 0.11, "share_of_its_oxygens_on_Hf": 0.94}, "Pm": {"effective_coordination_number": 4.93, "oxygen_bond_angstrom": 2.344, "share_of_its_oxygens_on_Si": 0.6, "share_of_its_oxygens_on_Hf": 0.5}}, "Si_O_Si_bridges": 44, "oxygens_on_one_Si": 8, "O_O_bonds": 0}, "structure_from_the_learned_potentials": {"cell_angstrom": [10.5, 10.5, 29.0], "elements": "O Si Si O Si Si O O O O O O O O Si Si O Si O O Si O Si O O O O O O O O O Si Si Si Si O Si O O O O O O O O O Si Si Si O O Si O Si Si Si O O Si O Si O O O O O O O O Si O O O O Hf O Hf Hf O O Hf O O Hf O O O O O O O O O Hf O O O O Hf Hf O Hf Hf Hf O O Hf O Hf O O Hf Hf Hf O Hf O Hf Hf O Hf O O O O O O O O O O O O Hf O O Hf O O Hf Hf O O O O B O B B O B O O B O Pm O Pm O O O B O", "tags": "00111101010010011110101010000111100000111001111110000100010111100000100121211221211121122222111212121221122221222221121211111112212111122221121211111111111111111111", "positions_angstrom": [[3.792, 8.636, 7.788], [7.759, 6.128, 6.055], [9.856, 1.015, 9.507], [7.835, 9.133, 11.251], [10.447, 8.724, 9.01], [1.671, 10.118, 10.903], [2.529, 9.743, 5.859], [4.046, 5.29, 9.98], [0.84, 8.974, 7.662], [9.667, 7.326, 9.134], [9.82, 1.981, 8.19], [0.315, 0.647, 6.17], [0.923, 8.754, 10.328], [5.934, 2.507, 5.764], [5.158, 8.145, 8.529], [6.242, 9.523, 10.946], [4.182, 8.029, 14.567], [3.184, 1.173, 9.207], [0.756, 0.857, 10.341], [5.305, 6.587, 8.147], [8.787, 2.011, 12.218], [7.894, 6.068, 7.666], [4.81, 5.216, 11.412], [7.062, 10.428, 5.719], [6.501, 3.066, 9.778], [6.581, 5.103, 5.607], [7.075, 1.338, 7.917], [5.059, 8.904, 5.481], [7.426, 7.683, 5.646], [5.346, 8.459, 10.111], [5.971, 9.611, 12.6], [6.189, 0.497, 10.318], [7.399, 4.12, 10.655], [0.003, 4.905, 6.194], [1.467, 10.311, 6.944], [2.9, 5.617, 5.988], [6.392, 8.9, 7.787], [5.436, 4.038, 6.072], [1.84, 4.15, 11.916], [4.321, 6.403, 12.417], [7.862, 3.35, 12.002], [0.161, 3.307, 6.041], [8.515, 2.015, 5.868], [6.405, 5.325, 11.159], [1.687, 9.87, 12.471], [8.877, 1.576, 10.637], [2.975, 2.504, 10.112], [7.624, 9.662, 12.822], [6.098, 1.619, 9.156], [7.073, 1.446, 6.298], [10.377, 5.223, 7.793], [4.625, 1.343, 8.496], [3.629, 8.592, 6.152], [8.615, 4.876, 9.839], [6.535, 8.962, 6.148], [9.963, 1.967, 6.57], [4.356, 5.309, 8.412], [10.057, 2.47, 13.046], [9.2, 5.596, 5.473], [2.976, 3.07, 11.643], [3.122, 10.388, 10.223], [3.552, 6.611, 13.829], [9.451, 10.006, 9.04], [1.372, 5.433, 5.52], [4.016, 4.548, 5.401], [2.956, 5.472, 7.613], [5.168, 4.098, 7.687], [2.117, 0.875, 8.017], [8.171, 0.678, 13.001], [3.246, 7.139, 5.58], [9.157, 5.873, 8.646], [3.965, 5.48, 14.889], [4.31, 7.418, 23.599], [0.658, 3.814, 19.915], [0.812, 10.232, 23.554], [2.473, 7.857, 19.279], [5.345, 9.069, 16.237], [0.812, 3.612, 22.064], [4.312, 8.864, 22.077], [6.434, 0.292, 18.863], [6.064, 5.027, 21.583], [2.655, 4.632, 19.48], [2.37, 2.849, 14.818], [1.974, 6.82, 13.78], [4.311, 3.611, 22.066], [3.649, 0.201, 17.347], [4.43, 3.76, 11.996], [6.064, 10.277, 21.593], [0.811, 4.978, 23.539], [7.809, 10.232, 23.554], [7.814, 4.979, 23.539], [2.562, 5.026, 21.583], [7.482, 3.821, 19.811], [8.19, 8.816, 19.794], [7.085, 2.158, 18.731], [7.809, 2.174, 23.595], [9.496, 6.672, 17.832], [7.809, 7.419, 23.598], [7.132, 2.563, 16.755], [6.061, 6.274, 23.169], [5.727, 4.952, 15.566], [4.31, 2.172, 23.597], [0.812, 8.866, 22.08], [0.344, 2.43, 18.376], [5.188, 9.474, 18.336], [2.562, 2.497, 21.782], [9.562, 7.751, 21.788], [7.812, 8.865, 22.078], [9.56, 10.278, 21.598], [5.893, 5.458, 19.441], [6.061, 7.751, 21.786], [2.561, 10.278, 21.595], [9.561, 6.272, 23.169], [9.56, 1.03, 23.178], [2.561, 6.274, 23.169], [9.85, 4.392, 17.696], [9.798, 5.515, 19.492], [0.812, 2.174, 23.594], [9.864, 10.164, 19.408], [6.061, 1.026, 23.176], [1.101, 1.248, 16.761], [8.259, 6.5, 14.321], [10.196, 9.93, 17.435], [2.28, 3.353, 17.886], [1.222, 6.199, 19.376], [7.841, 6.421, 19.805], [5.045, 2.3, 17.784], [9.56, 2.499, 21.784], [4.316, 10.23, 23.551], [5.02, 2.985, 15.606], [4.312, 4.978, 23.54], [3.87, 6.249, 19.252], [0.794, 8.825, 19.923], [8.978, 1.572, 18.721], [3.141, 9.461, 15.845], [9.562, 5.026, 21.582], [6.06, 2.498, 21.783], [7.81, 3.613, 22.065], [2.562, 7.752, 21.787], [4.084, 8.942, 19.886], [3.223, 2.077, 16.611], [2.561, 1.029, 23.177], [6.303, 7.07, 15.251], [0.812, 7.418, 23.598], [2.917, 1.808, 12.692], [0.809, 1.034, 19.563], [2.845, 1.813, 14.041], [7.22, 4.866, 14.326], [7.505, 7.708, 19.385], [0.59, 10.44, 16.578], [9.679, 6.302, 13.034], [9.626, 5.618, 17.006], [3.339, 0.762, 14.829], [1.13, 9.645, 15.551], [5.393, 8.049, 15.352], [4.467, 3.898, 19.94], [0.578, 4.353, 13.695], [6.293, 7.722, 18.731], [0.354, 8.392, 13.354], [6.012, 5.071, 17.513], [8.316, 8.625, 13.859], [9.573, 5.737, 15.645], [5.788, 2.568, 16.673], [2.876, 8.227, 17.403]]}, "structure_after_r2SCAN": {"cell_angstrom": [10.5, 10.5, 29.0], "elements": "O Si Si O Si Si O O O O O O O O Si Si O Si O O Si O Si O O O O O O O O O Si Si Si Si O Si O O O O O O O O O Si Si Si O O Si O Si Si Si O O Si O Si O O O O O O O O Si O O O O Hf O Hf Hf O O Hf O O Hf O O O O O O O O O Hf O O O O Hf Hf O Hf Hf Hf O O Hf O Hf O O Hf Hf Hf O Hf O Hf Hf O Hf O O O O O O O O O O O O Hf O O Hf O O Hf Hf O O O O B O B B O B O O B O Pm O Pm O O O B O", "tags": "00111101010010011110101010000111100000111001111110000100010111100000100121211221211121122222111212121221122221222221121211111112212111122221121211111111111111111111", "positions_angstrom": [[3.792, 8.636, 7.788], [7.759, 6.128, 6.055], [9.808, 1.028, 9.512], [7.834, 9.173, 11.343], [10.427, 8.748, 8.991], [1.636, 10.185, 10.978], [2.529, 9.743, 5.859], [3.97, 5.286, 9.944], [0.84, 8.974, 7.662], [9.665, 7.338, 9.135], [9.82, 1.981, 8.19], [0.315, 0.647, 6.17], [0.852, 8.813, 10.349], [5.934, 2.507, 5.764], [5.158, 8.145, 8.529], [6.235, 9.534, 10.955], [3.708, 8.107, 14.253], [3.172, 1.206, 9.194], [0.687, 0.881, 10.378], [5.305, 6.587, 8.147], [8.684, 2.04, 12.174], [7.894, 6.068, 7.666], [4.708, 5.232, 11.376], [7.062, 10.428, 5.719], [6.46, 3.082, 9.763], [6.581, 5.103, 5.607], [7.075, 1.338, 7.917], [5.059, 8.904, 5.481], [7.426, 7.683, 5.646], [5.362, 8.462, 10.11], [5.884, 9.649, 12.583], [6.193, 0.494, 10.306], [7.327, 4.16, 10.64], [0.003, 4.905, 6.194], [1.467, 10.311, 6.944], [2.9, 5.617, 5.988], [6.392, 8.9, 7.787], [5.436, 4.038, 6.072], [1.713, 4.32, 11.678], [4.152, 6.464, 12.27], [7.77, 3.384, 11.987], [0.161, 3.307, 6.041], [8.515, 2.015, 5.868], [6.303, 5.339, 11.13], [1.588, 9.795, 12.507], [8.77, 1.57, 10.599], [2.909, 2.605, 9.96], [7.507, 9.732, 12.907], [6.095, 1.623, 9.152], [7.073, 1.446, 6.298], [10.377, 5.223, 7.793], [4.625, 1.343, 8.496], [3.629, 8.592, 6.152], [8.577, 4.906, 9.852], [6.535, 8.962, 6.148], [9.963, 1.967, 6.57], [4.356, 5.309, 8.412], [10.003, 2.493, 12.9], [9.2, 5.596, 5.473], [2.806, 3.196, 11.478], [3.074, 10.462, 10.27], [3.136, 6.695, 13.513], [9.416, 10.015, 9.021], [1.372, 5.433, 5.52], [4.016, 4.548, 5.401], [2.956, 5.472, 7.613], [5.168, 4.098, 7.687], [2.117, 0.875, 8.017], [8.039, 0.759, 13.01], [3.246, 7.139, 5.58], [9.157, 5.873, 8.646], [3.42, 5.574, 14.628], [3.6, 7.32, 23.185], [-0.042, 3.668, 19.535], [0.102, 10.134, 23.14], [1.693, 7.78, 18.787], [4.77, 9.132, 15.984], [0.102, 3.514, 21.65], [3.602, 8.766, 21.663], [5.799, 0.315, 18.568], [5.354, 4.929, 21.169], [1.85, 4.582, 19.089], [1.856, 2.907, 14.513], [1.568, 6.883, 13.287], [3.601, 3.513, 21.653], [2.996, 0.166, 17.022], [4.277, 3.793, 11.971], [5.353, 10.179, 21.179], [0.101, 4.879, 23.126], [7.099, 10.133, 23.14], [7.104, 4.88, 23.126], [1.852, 4.928, 21.17], [7.164, 3.732, 19.423], [7.478, 8.722, 19.354], [6.532, 2.129, 18.315], [7.099, 2.076, 23.181], [8.459, 6.186, 17.183], [7.099, 7.32, 23.184], [6.59, 2.598, 16.358], [5.35, 6.176, 22.756], [5.217, 5.052, 15.289], [3.599, 2.074, 23.184], [0.102, 8.767, 21.666], [-0.252, 2.234, 17.982], [4.498, 9.536, 18.037], [1.852, 2.399, 21.368], [8.852, 7.653, 21.374], [7.101, 8.767, 21.664], [8.85, 10.179, 21.184], [5.013, 5.547, 19.096], [5.35, 7.652, 21.373], [1.85, 10.18, 21.181], [8.85, 6.174, 22.756], [8.85, 0.932, 22.765], [1.851, 6.175, 22.756], [9.197, 4.012, 17.337], [8.866, 5.229, 19.06], [0.101, 2.076, 23.18], [9.152, 10.034, 18.973], [5.35, 0.928, 22.762], [0.494, 1.109, 16.374], [8.048, 6.542, 14.467], [9.59, 9.757, 17.012], [1.628, 3.244, 17.539], [0.379, 6.067, 18.819], [7.074, 6.352, 19.406], [4.501, 2.25, 17.357], [8.85, 2.4, 21.37], [3.605, 10.132, 23.137], [4.482, 3.092, 15.228], [3.602, 4.879, 23.126], [3.075, 6.223, 18.847], [0.058, 8.694, 19.523], [8.349, 1.387, 18.224], [2.512, 9.463, 15.425], [8.852, 4.928, 21.168], [5.349, 2.4, 21.369], [7.1, 3.515, 21.651], [1.852, 7.654, 21.373], [3.308, 8.864, 19.461], [2.683, 2.06, 16.3], [1.851, 0.93, 22.763], [5.822, 7.165, 15.022], [0.101, 7.32, 23.184], [2.589, 1.882, 12.432], [0.118, 0.854, 19.218], [2.372, 1.876, 13.764], [6.889, 5.012, 14.282], [6.752, 7.635, 18.987], [-0.031, 10.311, 16.155], [9.256, 6.361, 12.992], [9.075, 5.148, 16.564], [2.821, 0.82, 14.557], [0.514, 9.578, 15.089], [4.888, 8.126, 15.097], [3.734, 3.901, 19.524], [0.342, 4.471, 13.396], [5.513, 7.695, 18.388], [-0.074, 8.362, 12.809], [5.312, 5.032, 17.241], [8.193, 8.69, 13.929], [9.509, 5.318, 15.306], [5.246, 2.609, 16.256], [2.142, 8.201, 16.936]]}, "notes_on_the_results": {"known_limit": "Where our DFT code holds a lanthanide's 4f shell in the core, it uses pslibrary's PAW files with an added f projector. That projector was set by agreement with VASP, so a repeat in VASP isn't wholly independent. "}, "run_times": ["melt and quench of 2 cells with the learned potential PET-MAD, 64 runs (164 atoms): 3,337 to 7,454 s each on 4 vCPUs (AMD EPYC).", "r²SCAN relaxation in our DFT code, 128 runs (164 atoms): 127 to 736 s each on 16 vCPUs (AMD EPYC, Intel Xeon).", "HSE06 single point in our DFT code, 4 runs (164 atoms): 388 to 731 s each on 16 vCPUs (AMD EPYC, Intel Xeon)."]}